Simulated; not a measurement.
{"title": "SiH₃CH₃(g) + H* → SiH₂CH₃* + H₂(g), at a surface Ge atom on H-covered Ge(001)-2×1", "sort": "exchange with a surface group", "process": "epitaxy on Ge from the vapour, or its doping, pretreatment or contamination", "equation": "SiH₃CH₃(g) + H* → SiH₂CH₃* + H₂(g)", "surface": "H-covered Ge(001)-2×1: rows of dimers, eight to a cell. Each dangling bond bears H. The site is a surface Ge atom. In the equation, * marks a group on the surface.", "molecules": ["methylsilane"], "series": [{"series": "exchange with a surface group, as the reaction changes (crystal: Ge; face: (001)-2×1; cover of the other sites: H; at a surface Ge atom)", "what_changes": "the reaction", "here": "SiH₃CH₃(g) + H* → SiH₂CH₃* + H₂(g)"}, {"series": "exchange with a surface group, as the crystal changes (reaction: SiH₃CH₃(g) + H* → SiH₂CH₃* + H₂(g); face: (001)-2×1; cover of the other sites: H)", "what_changes": "the crystal", "here": "Ge, at a surface Ge atom"}, {"series": "exchange with a surface group, as the face changes (reaction: SiH₃CH₃(g) + H* → SiH₂CH₃* + H₂(g); crystal: Ge; cover of the other sites: H; at a surface Ge atom)", "what_changes": "the face", "here": "(001)-2×1"}, {"series": "exchange with a surface group, as the site's atoms change (reaction: SiH₃CH₃(g) + H* → SiH₂CH₃* + H₂(g); crystal: Ge; face: (001)-2×1; cover of the other sites: H)", "what_changes": "the site's atoms", "here": "at a surface Ge atom"}], "method": {"slab": "The slab has 7 atomic layers, and was built at the bulk's r²SCAN+rVV10 lattice constants. Its lowest two layers are held, as is the underside's ending of H. The top's reconstruction and cover were chosen, and weren't tested against others. For this record DFT relaxed all but the 64 held atoms of the slab's 160 (Ge₁₁₂H₄₈), in a periodic cell of 16.00 by 16.00 Å at 90° (2.56 nm²) that is 30 Å high.", "dft": "Plane-wave PAW DFT in our DFT code, with a cutoff of 510 eV (around which the plane waves fade out), the single k-point (0.25, 0.25), Gaussian smearing of 0.02 eV and a dipole correction. Each gas is one molecule in a box, at the same cutoff. Structures were converged on r²SCAN+rVV10's own forces, to 0.03 eV/Å unless a doubt says otherwise, by our optimiser, in which a learned potential only chooses the next point. Each energy is then a single point with a search for lower electronic states, magnetic ones included. The values in HSE06-D3(BJ), rev-vdW-DF2, RPBE and ωB97M-V are such single points on r²SCAN+rVV10's structures, and not those methods' own minima or saddles. RPBE has no dispersion term, so can put a state that dispersion binds, as it does a large adsorbed molecule, far too high.", "search": "Paths were searched with the potential PET-MAD (PET-MAD-S 1.6, learned from r²SCAN without spin), with D3(BJ) added. From 2 choices of reacting atoms it relaxed 112 poses with the bonds half made, tried to climb from 22 of them to saddles, and drove the bonds from 10 other starts, and found 4 paths, repeats included. The choices were of these sorts: the two bonds swap partners; the molecule's Si atom gives one of its own H atoms to the leaving group, and takes the surface's. 3 of the lowest paths were then tried in DFT. The record gives one that runs downhill from the gas if there is one, and otherwise the lowest, preferring those without side reactions. Each saddle has a negative curvature in DFT, and was followed down on both sides. A lower path, or another reaction altogether, may exist. Any barrier between the gas and the path's start wasn't searched for in DFT.", "clusters": "A value “on a cluster” is the slab's in ωB97M-V, plus the named method's less ωB97M-V's on CH16Ge4Si, which is cut from each structure around the reacting atoms, with H on its 8 cut bonds. A gas is its own cluster. Those runs are our DFT code's, all-electron and scalar-relativistic, with the functionals in x2c-TZVPPall with added diffuse functions, and with no counterpoise correction. CCSD(T) is on restricted Hartree–Fock orbitals, with a frozen core and frozen natural orbitals, in x2c-TZVPPall, and MP2 adds the step to x2c-QZVPPall with diffuse functions, without extrapolating. Whatever the cluster leaves out, such as most of a molecule's binding by dispersion, stays the hybrid's. As a test of the cut, the change from r²SCAN+rVV10 to ωB97M-V in the barrier differs by 0.05 eV between cluster and slab, or 2% of that value.", "zero_point_terms": "They are harmonic, from the vibrations of 14 atoms at and around the reacting bonds, with all the others held. Each is for r²SCAN+rVV10's own states, and needn't suit a method whose value is between others.", "warnings": "The optimiser's points go through the program's interface for dynamics, which can warn of a trajectory's energy whenever the search jumps to an unrelated structure. A real change of electronic state at a given structure shows against its single point, and is then listed as a doubt."}, "known_errors": ["This sort of step hasn't been checked against measurements. Where 17 of our saddles' energies from the gas were set against experiments, mostly for small molecules on silicon and metals, r²SCAN+rVV10 was off by 0.38 eV on average (70% of their mean size), and too low in 16. On the same structures the error was 0.30 eV (55%) in rev-vdW-DF2, 0.28 eV (51%) in RPBE.", "In 94 random steps of this kind, a second search with two to four times the tries found a path more than 0.1 eV lower, or one with no barrier, in 6, where barriers averaged 1.0 eV. Six slower ones hadn't ended, and neither search can find a mechanism that wasn't among its routes.", "On our structures, mostly of non-metals, VASP's single points repeated 133 of r²SCAN+rVV10's barriers to 0.008 eV on average (1% of their mean size), and 159 reaction energies to 0.012 eV (1%). A finer k-mesh moved such values by under 0.01 eV on average (under 1%), and by 0.17 eV at most.", "Energies are electronic ones, extrapolated to no smearing, with no zero-point, thermal or entropy terms and no spin–orbit coupling. They hold for this slab and coverage, and the slab's size wasn't varied for this case."], "reacting_bonds": {"site_and_mechanism": "the two bonds swap partners", "bonds_to_form": ["Si161–Ge11", "H166–H159"], "bonds_to_break": ["Si161–H166", "Ge11–H159"]}, "outcome": "One saddle was found on the path.", "values": [{"quantity": "barrier", "definition": "The energy of the saddle less that of the adsorbed complex. The path itself starts 0.03 eV above the latter, and no barrier between those two was calculated.", "eV": {"r²SCAN+rVV10": 2.28, "CCSD(T) on a cluster": 2.65, "HSE06-D3(BJ)": 2.29, "rev-vdW-DF2": 2.14, "RPBE": 2.28, "ωB97M-V": 2.66}, "agreement": "The slab's 4 methods with dispersion span 0.52 eV, or 23% of r²SCAN+rVV10's value.", "zero_point_term_to_add_eV": {"r²SCAN+rVV10": -0.06}}, {"quantity": "saddle's energy from the gas", "definition": "The energy of the saddle less that of the reactants apart. It's negative where the saddle lies below the gas's level.", "eV": {"r²SCAN+rVV10": 2.03, "CCSD(T) on a cluster": 2.32, "HSE06-D3(BJ)": 1.92, "rev-vdW-DF2": 1.9, "RPBE": 2.48, "ωB97M-V": 2.32}, "agreement": "The slab's 4 methods with dispersion agree on the sign, and span 0.42 eV, or 21% of r²SCAN+rVV10's value. RPBE, without dispersion, has the same sign as r²SCAN+rVV10.", "zero_point_term_to_add_eV": {"r²SCAN+rVV10": -0.03}}, {"quantity": "reverse barrier", "definition": "The energy of the saddle less that of the path's end.", "eV": {"r²SCAN+rVV10": 2.38, "CCSD(T) on a cluster": 2.69, "HSE06-D3(BJ)": 2.42, "rev-vdW-DF2": 2.31, "RPBE": 2.53, "ωB97M-V": 2.64}, "agreement": "The slab's 4 methods with dispersion span 0.33 eV, or 14% of r²SCAN+rVV10's value.", "zero_point_term_to_add_eV": {"r²SCAN+rVV10": 0.04}}, {"quantity": "largest rise", "definition": "Each method's own largest rise from one state to a later one, between the reactants and the products, among the states that it calculated. In r²SCAN+rVV10 it's from the adsorbed complex to the saddle.", "eV": {"r²SCAN+rVV10": 2.28, "CCSD(T) on a cluster": 2.65, "HSE06-D3(BJ)": 2.29, "rev-vdW-DF2": 2.14, "RPBE": 2.48, "ωB97M-V": 2.66}, "agreement": "The slab's 4 methods with dispersion span 0.52 eV, or 23% of r²SCAN+rVV10's value.", "zero_point_term_to_add_eV": {"r²SCAN+rVV10": -0.06}}, {"quantity": "adsorption energy", "definition": "The energy of the adsorbed complex less that of the reactants apart. It's negative where the gas binds, before it reacts. Only places near the reacting sites were searched.", "eV": {"r²SCAN+rVV10": -0.25, "CCSD(T) on a cluster": -0.33, "HSE06-D3(BJ)": -0.37, "rev-vdW-DF2": -0.24, "RPBE": 0.2, "ωB97M-V": -0.34}, "agreement": "The slab's 4 methods with dispersion agree on the sign, and span 0.13 eV, or 52% of r²SCAN+rVV10's value. RPBE, without dispersion, has the opposite sign to r²SCAN+rVV10.", "zero_point_term_to_add_eV": {"r²SCAN+rVV10": 0.03}}, {"quantity": "reaction energy", "definition": "The energy of the products apart less that of the reactants apart. It's negative where the step releases energy. The surface after was relaxed from this path's end, and may not be in its lowest form.", "eV": {"r²SCAN+rVV10": -0.34, "CCSD(T) on a cluster": -0.34, "HSE06-D3(BJ)": -0.45, "rev-vdW-DF2": -0.37, "RPBE": -0.04, "ωB97M-V": -0.29}, "agreement": "The slab's 4 methods with dispersion agree on the sign, and span 0.16 eV, or 47% of r²SCAN+rVV10's value. RPBE, without dispersion, has the same sign as r²SCAN+rVV10.", "zero_point_term_to_add_eV": {"r²SCAN+rVV10": -0.11}}, {"quantity": "reaction energy before anything leaves", "definition": "The energy of the path's end less that of the reactants apart.", "eV": {"r²SCAN+rVV10": -0.35, "CCSD(T) on a cluster": -0.38, "HSE06-D3(BJ)": -0.5, "rev-vdW-DF2": -0.41, "RPBE": -0.05, "ωB97M-V": -0.32}, "agreement": "The slab's 4 methods with dispersion agree on the sign, and span 0.18 eV, or 51% of r²SCAN+rVV10's value. RPBE, without dispersion, has the same sign as r²SCAN+rVV10.", "zero_point_term_to_add_eV": {"r²SCAN+rVV10": -0.07}}, {"quantity": "desorption energy of what leaves", "definition": "The energy of the products apart less that of the path's end. It includes the surface's relaxation afterwards, and no barrier to it was searched for.", "eV": {"r²SCAN+rVV10": 0.02, "CCSD(T) on a cluster": 0.03, "HSE06-D3(BJ)": 0.05, "rev-vdW-DF2": 0.04, "RPBE": 0.01, "ωB97M-V": 0.03}, "agreement": "The slab's 4 methods with dispersion agree on the sign, and span 0.03 eV.", "zero_point_term_to_add_eV": {"r²SCAN+rVV10": -0.04}}], "rate_constants": {"about": "log₁₀ of rates in s⁻¹ over one saddle at one site, by harmonic transition-state theory. Each takes its method's energies, and r²SCAN+rVV10's quantum vibrations of the atoms that the zero-point terms cover, with those under 50 cm⁻¹ raised to that. The spread is that of the methods with dispersion. It isn't the whole error, since tunnelling, other paths, anharmonic motion and the other atoms' entropy are left out. None is given where a barrier is too low for the theory, or from a molecule that the method binds by under 3kT. They haven't been checked against measurements, and aren't rates of growth or etching.", "tables": [{"of": "From the gas over the saddle. It's for a free site and an ideal gas at 1 Torr, and holds while adsorbed molecules mostly desorb again. None is given where they would mostly fill the site.", "rates": [{"celsius": 300, "log10_per_second": {"r²SCAN+rVV10": -15.5, "CCSD(T) on a cluster": -18.1, "HSE06-D3(BJ)": -14.5, "rev-vdW-DF2": -14.4, "RPBE": -19.5, "ωB97M-V": -18.1}, "spread_in_decades": 3.7}, {"celsius": 400, "log10_per_second": {"r²SCAN+rVV10": -12.7, "CCSD(T) on a cluster": -14.9, "HSE06-D3(BJ)": -12.0, "rev-vdW-DF2": -11.8, "RPBE": -16.1, "ωB97M-V": -15.0}, "spread_in_decades": 3.2}, {"celsius": 500, "log10_per_second": {"r²SCAN+rVV10": -10.7, "CCSD(T) on a cluster": -12.6, "HSE06-D3(BJ)": -10.0, "rev-vdW-DF2": -9.9, "RPBE": -13.7, "ωB97M-V": -12.6}, "spread_in_decades": 2.7}]}, {"of": "From the adsorbed complex over the saddle. The molecule can desorb instead, so this doesn't rank gases by how readily they react.", "rates": [{"celsius": 300, "log10_per_second": {"r²SCAN+rVV10": -6.9, "CCSD(T) on a cluster": -10.2, "HSE06-D3(BJ)": -7.1, "rev-vdW-DF2": -5.7, "RPBE": null, "ωB97M-V": -10.3}, "spread_in_decades": 4.6}, {"celsius": 400, "log10_per_second": {"r²SCAN+rVV10": -4.0, "CCSD(T) on a cluster": -6.8, "HSE06-D3(BJ)": -4.1, "rev-vdW-DF2": -3.0, "RPBE": null, "ωB97M-V": -6.8}, "spread_in_decades": 3.8}, {"celsius": 500, "log10_per_second": {"r²SCAN+rVV10": -1.9, "CCSD(T) on a cluster": -4.3, "HSE06-D3(BJ)": -1.9, "rev-vdW-DF2": -0.9, "RPBE": null, "ωB97M-V": -4.3}, "spread_in_decades": 3.4}]}]}, "states": {"about": "All of these are r²SCAN+rVV10's, unless a key names another method. An atom's number is its place in the cell, and a bonded neighbour is any atom within about 1.3 times the sum of the covalent radii, which at a saddle can be a mere contact. Energies count from the surface before the step, with any arriving gas far away. An imaginary wavenumber is from DFT's curvature along a direction that the optimiser's model gave, so its size is a lower limit. Stiff vibrations are the harmonic ones above 1300 cm⁻¹, of the atoms around the reacting bonds alone. Bader's charges are left out where their basins were doubtful, and on a slab with covalent bonds between like atoms, where their signs can mislead. Löwdin's are on another scale, and are too positive by the electrons that their orbitals miss, as their mean shows. A slab's gap and edges are those of the whole thin slab at its k-points, surface states and underside included, so they aren't the material's own. Those points omit Γ, so they can overstate even the slab's gap, and serve only to compare states. Where a molecule has no bound empty level, its LUMO is a state of its box. The dipole is the whole cell's, and is positive where its positive end is on top.", "in_order": [{"state": "the surface before the step", "is": "a minimum", "lengths_Å": {"Ge11–H159": 1.54}, "stiff_vibrations_per_cm": [2048, 2054], "bonded_neighbours_Å": {"Ge11": "H159 1.54, Ge23 2.45, Ge27 2.45, Ge12 2.50", "H159": "Ge11 1.54"}, "loewdin_charges_e": {"Ge11": 0.1, "H159": -0.02, "mean of all atoms": 0.03}, "gap_eV": {"r²SCAN+rVV10": 1.78, "HSE06-D3(BJ)": 2.17}, "band_edges_from_the_vacuum_eV": {"r²SCAN+rVV10": {"highest_filled": -5.12, "lowest_empty": -3.34}, "HSE06-D3(BJ)": {"highest_filled": -5.29, "lowest_empty": -3.12}}, "dipole_e_Å": 0.2}, {"state": "the arriving gas", "is": "a molecule of SiCH₆", "lengths_Å": {"Si161–H166": 1.48}, "stiff_vibrations_per_cm": [1457, 1458, 2216, 2217, 2221, 3039, 3117, 3118], "bonded_neighbours_Å": {"Si161": "H168 1.48, H167 1.48, H166 1.48, C162 1.87", "H166": "Si161 1.48"}, "loewdin_charges_e": {"Si161": 0.74, "H166": -0.1, "mean of all atoms": 0.04}, "homo_lumo_gap_eV": {"r²SCAN+rVV10": 8.06, "HSE06-D3(BJ)": 8.33}}, {"state": "the adsorbed complex", "is": "a minimum off the path, the lowest that was found with the gas whole, which may lie at another site", "energy_eV": -0.25, "lengths_Å": {"Si161–H166": 1.49, "Si161–H154": 2.95, "Si161–H159": 3.06}, "bonded_neighbours_Å": {"H154": "Ge10 1.54", "H159": "Ge11 1.54", "Si161": "H166 1.49, H167 1.49, H168 1.49, C162 1.87", "H166": "Si161 1.49"}, "loewdin_charges_e": {"H154": -0.03, "H159": -0.03, "Si161": 0.71, "H166": -0.1, "mean of all atoms": 0.03}, "gap_eV": {"r²SCAN+rVV10": 1.78, "HSE06-D3(BJ)": 2.17}, "dipole_e_Å": 0.29}, {"state": "the path's start", "is": "a minimum", "energy_eV": -0.22, "lengths_Å": {"Si161–Ge11": 4.08, "H166–H159": 2.62, "Si161–H166": 1.49, "Ge11–H159": 1.53}}, {"state": "the saddle", "is": "a saddle", "energy_eV": 2.03, "lengths_Å": {"Si161–Ge11": 3.02, "H166–H159": 0.9, "Si161–H166": 1.75, "Ge11–H159": 2.09}, "angles_deg": {"H166–Si161–Ge11": 72, "H159–Ge11–Si161": 34, "Si161–H166–H159": 74, "Ge11–H159–H166": 178}, "imaginary_wavenumber_per_cm": 816, "bonded_neighbours_Å": {"Ge11": "Ge23 2.48, Ge27 2.50, Ge12 2.53", "H159": "H166 0.90, Si161 1.73", "Si161": "H168 1.47, H167 1.50, H159 1.73, H166 1.75, C162 1.85", "H166": "H159 0.90, Si161 1.75"}, "loewdin_charges_e": {"Ge11": -0.21, "H159": 0.12, "Si161": 0.9, "H166": 0.06, "mean of all atoms": 0.03}, "gap_eV": {"r²SCAN+rVV10": 1.74, "HSE06-D3(BJ)": 2.13}, "dipole_e_Å": 0.61}, {"state": "the path's end", "is": "a minimum", "energy_eV": -0.35, "lengths_Å": {"Si161–Ge11": 2.38, "H166–H159": 0.74, "Si161–H166": 4.56, "Ge11–H159": 5.63}, "bonded_neighbours_Å": {"Ge11": "Si161 2.38, Ge27 2.45, Ge23 2.46, Ge12 2.50", "H159": "H166 0.74", "Si161": "H168 1.49, H167 1.49, C162 1.87, Ge11 2.38", "H166": "H159 0.74"}, "loewdin_charges_e": {"Ge11": -0.04, "H159": 0.03, "Si161": 0.63, "H166": 0.04, "mean of all atoms": 0.03}, "gap_eV": {"r²SCAN+rVV10": 1.77, "HSE06-D3(BJ)": 2.16}, "dipole_e_Å": 0.32}, {"state": "the surface after the step", "is": "a minimum", "lengths_Å": {"Si161–Ge11": 2.38}, "stiff_vibrations_per_cm": [1447, 1450, 2043, 2179, 2194, 3026, 3104, 3114], "bonded_neighbours_Å": {"Ge11": "Si161 2.38, Ge27 2.45, Ge23 2.46, Ge12 2.50", "Si161": "H168 1.49, H167 1.49, C162 1.87, Ge11 2.38"}, "loewdin_charges_e": {"Ge11": -0.04, "Si161": 0.63, "mean of all atoms": 0.03}, "gap_eV": {"r²SCAN+rVV10": 1.77, "HSE06-D3(BJ)": 2.16}, "band_edges_from_the_vacuum_eV": {"r²SCAN+rVV10": {"highest_filled": -5.03, "lowest_empty": -3.26}, "HSE06-D3(BJ)": {"highest_filled": -5.2, "lowest_empty": -3.04}}, "dipole_e_Å": 0.32}, {"state": "the leaving gas", "is": "a molecule of H₂", "lengths_Å": {"H166–H159": 0.74}, "stiff_vibrations_per_cm": [4431], "bonded_neighbours_Å": {"H159": "H166 0.74", "H166": "H159 0.74"}, "loewdin_charges_e": {"H159": 0.04, "H166": 0.04, "mean of all atoms": 0.04}, "homo_lumo_gap_eV": {"r²SCAN+rVV10": 10.91, "HSE06-D3(BJ)": 11.49}}]}, "structures": {"about": "Positions in Å of the reacting groups and the atoms that hold them, with the vacuum along +z. The slab is periodic in its plane, so two bonded atoms may be printed a cell apart. The minima and saddles are r²SCAN+rVV10's.", "the path's start": "Ge11 8.81 8.01 15.32; Ge12 11.29 8.00 15.30; Ge23 8.12 6.00 14.09; Ge27 8.13 10.00 14.08; H159 8.36 8.03 16.79; Si161 5.95 8.51 18.20; C162 6.01 6.65 18.07; H163 6.95 6.31 17.64; H164 5.91 6.20 19.06; H165 5.20 6.26 17.44; H166 6.00 9.16 16.86; H167 4.71 8.96 18.88; H168 7.12 9.01 18.98", "the saddle": "Ge11 8.67 8.00 15.54; Ge12 11.19 8.01 15.37; Ge23 8.12 6.06 14.09; Ge27 8.14 9.93 14.04; H159 7.07 9.08 16.34; Si161 6.84 8.39 17.91; C162 6.49 6.58 17.76; H163 7.41 5.99 17.76; H164 5.84 6.27 18.58; H165 5.96 6.37 16.82; H166 6.37 9.52 16.67; H167 5.66 9.01 18.57; H168 8.04 8.92 18.58", "the path's end": "Ge11 8.72 8.02 15.37; Ge12 11.22 8.00 15.34; Ge23 8.11 6.02 14.08; Ge27 8.13 9.99 14.04; H159 6.23 11.78 18.73; Si161 7.67 8.24 17.50; C162 7.17 6.60 18.25; H163 8.04 5.98 18.44; H164 6.64 6.76 19.19; H165 6.50 6.06 17.58; H166 5.79 11.99 19.29; H167 6.46 9.09 17.26; H168 8.57 9.00 18.40"}, "run_times": ["relaxations with the learned potential PET-MAD and D3(BJ) (160 atoms): 31 s on 8 vCPUs (AMD EPYC).", "search for the step's paths with the learned potential PET-MAD and D3(BJ) (168 atoms): 5,476 s on 16 vCPUs (AMD EPYC).", "r²SCAN+rVV10 relaxation in our DFT code, with the learned potential PET-MAD choosing the steps, 5 runs (160 to 168 atoms): 110 to 557 s each on 16 vCPUs (AMD EPYC, Intel Xeon).", "r²SCAN+rVV10 single point in our DFT code, with a search for lower electronic states, 8 runs (160 to 168 atoms): 292 to 1,147 s each on 16 vCPUs (AMD EPYC, Intel Xeon, Intel Xeon Platinum 8259CL).", "r²SCAN+rVV10 relaxation of a molecule in our DFT code, with the learned potential PET-MAD choosing the steps, 2 runs (2 to 8 atoms): 10 to 19 s each on 8 vCPUs (AMD EPYC).", "r²SCAN+rVV10 single point of a molecule in our DFT code, with a search for lower electronic states, 2 runs (2 to 8 atoms): 18 to 26 s each on 8 vCPUs (AMD EPYC, AMD EPYC 9755).", "r²SCAN+rVV10 search for saddles and their ends in our DFT code, with the learned potential PET-MAD choosing the steps (168 atoms): 2,821 s on 16 vCPUs (AMD EPYC).", "rev-vdW-DF2 single point of a molecule in our DFT code, with a search for lower electronic states, 2 runs (2 to 8 atoms): 14 to 15 s each on 8 vCPUs (AMD EPYC, AMD EPYC 9755).", "RPBE single point of a molecule in our DFT code, with a search for lower electronic states, 2 runs (2 to 8 atoms): 5 to 9 s each on 8 vCPUs (AMD EPYC, AMD EPYC 9755).", "HSE06-D3(BJ) single point of a molecule in our DFT code, with a search for lower electronic states, 2 runs (2 to 8 atoms): 12 to 14 s each on 8 vCPUs (AMD EPYC, AMD EPYC 9755).", "ωB97M-V single point of a molecule in our DFT code, with a search for lower electronic states, 2 runs (2 to 8 atoms): 40 to 49 s each on 8 vCPUs (AMD EPYC, AMD EPYC 9755).", "rev-vdW-DF2 single point in our DFT code, with a search for lower electronic states (160 atoms): 220 s on 16 vCPUs (AMD EPYC).", "RPBE single point in our DFT code, with a search for lower electronic states (160 atoms): 227 s on 16 vCPUs (AMD EPYC).", "HSE06-D3(BJ) single point in our DFT code, with a search for lower electronic states (160 atoms): 1,156 s on 32 vCPUs (Intel Xeon).", "ωB97M-V single point in our DFT code, with a search for lower electronic states (160 atoms): 4,392 s on 32 vCPUs (AMD EPYC).", "rev-vdW-DF2 single points on 4 structures in our DFT code, with a search for lower electronic states (168 atoms): 1,152 s on 16 vCPUs (AMD EPYC).", "RPBE single points on 4 structures in our DFT code, with a search for lower electronic states (168 atoms): 897 s on 16 vCPUs (AMD EPYC).", "HSE06-D3(BJ) single points on 4 structures in our DFT code, with a search for lower electronic states (168 atoms): 8,758 s on 32 vCPUs (Intel Xeon).", "ωB97M-V single points on 4 structures in our DFT code, with a search for lower electronic states (168 atoms): 590 s on one H100.", "r²SCAN+rVV10 force constants by finite differences in our DFT code, 5 runs (160 to 168 atoms): 995 to 5,181 s each on 16 vCPUs (AMD EPYC, Intel Xeon 6975P-C).", "r²SCAN+rVV10 force constants by finite differences in our DFT code, 2 runs (2 to 8 atoms): 41 to 98 s each on 8 vCPUs (AMD EPYC, AMD EPYC 9755).", "single points of a molecule or a capped cluster in HSE06-D3(BJ), ωB97M-V, r²SCAN+rVV10, in a triple-zeta basis, in our DFT code, 7 runs (2 to 22 atoms): 5 to 26 s each on 8 vCPUs (AMD EPYC).", "CCSD(T) of a molecule or a capped cluster in a triple-zeta basis, with MP2 in a quadruple-zeta one, in our DFT code, 5 runs (14 to 22 atoms): 48 to 315 s each on 16 vCPUs (AMD EPYC, Intel Xeon).", "CCSD(T) of a molecule or a capped cluster in a triple-zeta basis, with MP2 in a quadruple-zeta one, in our DFT code, 2 runs (2 to 8 atoms): 4 to 9 s each on 8 vCPUs (AMD EPYC)."]}